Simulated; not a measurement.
{"formula": "C8H4N8", "space_group": "P2_1", "property": "Bader charges", "method": {"name": "r²SCAN+rVV10, with Bader's analysis of the density", "program": "our DFT code", "known_error": "In our tests on over 100 crystals, our DFT code's and VASP's mean charges of an element differed by 0.01 e in the median, and by about 0.3 e at most, in perchlorates, where our DFT code's match a calculation with all the electrons."}, "notes": ["Sites are numbered by element in the order of the structure's list, and are given only where an element's atoms differ by 0.05 e or more.", "A Bader charge is not an oxidation state: in a salt it's usually smaller, and in an alloy it also counts how the atoms share the space.", "Our own script averages the atoms' charges, and gives any maximum of the density on a bond between two like atoms of a non-metal or metalloid to those atoms.", "The remaining notes are on the crystal's structure and ground state.", "In a crystal of molecules, the gap in r²SCAN+rVV10 was typically 35 to 45% narrower than by G₀W₀ in our tests."], "structure": {"cell": {"a": 7.46, "b": 5.052, "c": 11.738, "beta": 104.55}, "sites": [["C", "2a", 0.0247, -0.0008, 0.2511], ["C", "2a", 0.0308, 0.8589, 0.6281], ["C", "2a", 0.0366, 0.3047, 0.8407], ["C", "2a", 0.097, 0.6803, 0.7181], ["C", "2a", 0.1565, 0.3576, 0.4334], ["C", "2a", 0.2135, 1, 0.313], ["C", "2a", 0.2786, 0.1792, 0.4046], ["C", "2a", 0.3262, 0.8048, 0.2776], ["H", "2a", 0.1259, 0.9998, 0.6054], ["H", "2a", 0.2064, 0.494, 0.5057], ["H", "2a", 0.2422, 0.6803, 0.764], ["H", "2a", 0.4229, 0.1756, 0.4527], ["N", "2a", 0.068, 0.6249, 0.1277], ["N", "2a", 0.2236, 0.311, 0.8966], ["N", "2a", 0.2452, 0.6339, 0.1907], ["N", "2a", 0.2859, 0.1187, 0.9591], ["N", "2a", 0.3638, 0.9572, 0.0167], ["N", "2a", 0.373, 0.463, 0.1732], ["N", "2a", 0.4739, 0.0304, 0.7519], ["N", "2a", 0.5037, 0.7403, 0.314]], "relaxed_in": "r²SCAN+rVV10", "starting_structure": "a measured one from the Crystallography Open Database"}, "values": {"mean_charges_e": {"C": 0.26, "H": 0.1, "N": -0.31}, "charges_of_unlike_sites_e": {"C1": 0.01, "C2": -0.03, "C3": 1.12, "C4": -0.01, "C5": -0.04, "C6": 0.03, "C7": 0.0, "C8": 0.99, "N1": -0.71, "N2": -0.45, "N3": -0.48, "N4": -0.13, "N5": 0.18, "N6": -0.07, "N7": -0.09, "N8": -0.7}, "mean_basin_volumes_Å3": {"C": 9.8, "H": 6.6, "N": 13.4}}, "ground_state": {"method": "r²SCAN+rVV10", "program": "our DFT code", "energy_above_hull_meV_per_atom": 402, "magnetic_order": "none"}, "run_times": {"this_property": ["Our DFT code, r²SCAN+rVV10 single point with Bader charges (40 atoms, 96 k-points): 29 s on 16 vCPUs (AMD EPYC)."]}}